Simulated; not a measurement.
{"formula": "Ba2ZrS4", "space_group": "I4/mmm", "property": "point defect", "of": {"defect": "N on S's site", "site": ["S", "4c", 0, 0.5, 0]}, "method": {"name": "r²SCAN+rVV10 supercell at one k-point, searched from several starting structures in PBEsol, corrected for its size, and set against HSE06's band edges", "program": "VASP 6.6.1, with our DFT code for the band edges and the permittivity, and pydefect 0.10.1 for the correction", "known_error": "Twenty-four acceptors' levels were 0.26 eV from measured ones on average, and mostly too deep; formation energies were 0.5 eV off for Schottky and Frenkel pairs, nearly all in halides, and a like calculation of neutral oxygen vacancies was 0.8 eV off."}, "notes": ["Charges from +3 to −1 were calculated, in a supercell of 56 atoms whose images lie 9.9 Å apart. There, at one mean-value k-point, away from Γ, VASP relaxed 19 defect structures with PBEsol, and then, with r²SCAN+rVV10, the best at each charge that the defect held. A relaxation stops, often at its first step in the second functional, once it is predicted to gain under 4 meV more in the first or 8 meV in the second, and that gain is counted. One that runs out of steps may have up to 50 meV left. The size correction (after Kumagai and Oba) uses a static permittivity of 17 to 47 by axis. Of two sites it is on the one that is lowest at a charge of −1, by 1.09 eV in PBEsol. Its other charges were started only there, and on another site its levels may differ."], "caution": "Some of these results are doubtful; see the notes after them.", "values": {"stable_charges": null, "transition_levels": null, "formation_energy_with_fermi_level_at_valence_band_top_eV": null, "formation_energy_with_fermi_level_in_mid_gap_eV": null}, "structure": {"cell": {"a": 4.959, "c": 15.761}, "sites": [["Ba", "4e", 0, 0, 0.3582], ["Zr", "2a", 0, 0, 0], ["S", "4c", 0, 0.5, 0], ["S", "4e", 0, 0, 0.1636]], "relaxed_in": "r²SCAN+rVV10", "starting_structure": "a calculated one from the Materials Project"}, "ground_state": {"method": "r²SCAN+rVV10", "program": "our DFT code", "energy_above_hull_meV_per_atom": 0, "magnetic_order": "none"}, "notes_on_the_results": {"notes": ["The band edges are HSE06's, by our DFT code, 1.4 eV apart. Aligned by the mean electrostatic potential, HSE06's valence-band top lies 0.35 eV below r²SCAN+rVV10's, and its conduction-band bottom 0.12 eV above r²SCAN+rVV10's, whose gap is 0.89 eV with the supercell's settings. Unless it is said below, a deep level stays put while those edges move, so its depth changes by that edge's shift.", "The defect's levels aren't settled, since the perfect crystal itself gains by the distortion that the defect sets off.", "What follows is what came out all the same, and none of it is settled. Started from the distortion around one of the defect's states, the perfect supercell falls by 0.10 eV in PBEsol, and each state's energy may hold a gain of that kind. As the Fermi level rises through the gap, the defect's charge goes from +3 to +2, then 0, then −1. (+3/+2) lies 0.07 eV above the valence-band top and 1.29 eV below the conduction-band bottom. (+2/0) lies 0.38 eV above the valence-band top and 0.97 eV below the conduction-band bottom. It takes more than one electron at once (negative U), and there the charge +1 lies 0.22 eV higher. (0/−1) lies 0.55 eV above the valence-band top and 0.80 eV below the conduction-band bottom: its hole traps itself on a pair of S that were 3.72 Å apart. That comes from the closed shell's own orbital, counted from the band edge, which avoids the self-interaction that spreads such a carrier. This level moves with that edge, so HSE06's shift is no part of its depth.", "At a charge of −1, it has 2 Zr at 2.03 Å and 4 Ba at 3.33 Å, where S had 2 Zr at 2.48 Å and 4 Ba at 3.34 Å. At a charge of +2, with one unpaired electron and 70% of the atoms' spin on one N and one S, it has 1 S at 1.65 Å, 1 Zr at 2.11 Å and 2 Ba at 2.79 Å, where S had 2 Zr at 2.48 Å and 4 Ba at 3.34 Å (of which 2 Ba are now 5.10 to 5.13 Å away and 1 Zr is now 4.06 Å away), and lies 2.0 Å off the site. At a charge of +3, it has 1 S at 1.60 Å, 1 Zr at 2.13 Å and 2 Ba at 2.80 Å, where S had 2 Zr at 2.48 Å and 4 Ba at 3.34 Å (of which 2 Ba are now 5.15 Å away and 1 Zr is now 4.11 Å away), and lies 2.1 Å off the site. At a charge of 0 the defect has the trapped hole. It is shared by two S, which close from 3.72 to 3.30 Å and hold 50% and 22% of its orbital.", "Formation energy, not settled: 1.95 eV with the Fermi level in mid-gap (1.24 eV at the valence-band top and 1.27 eV at the conduction-band bottom), under the conditions of growth that favour the defect most, with chemical potentials, counted from the elements at 0 K, of −1.03 eV for N and −1.25 eV for S, in equilibrium with N₂ gas at 1000 K and 1 bar, solid BaS from the Materials Project and solid Zr₂N₂S from the Materials Project.", "At a charge of 0 the defect can capture an electron from the conduction-band bottom, which frees 0.80 eV. Its luminescence isn't settled, since its levels aren't, so these numbers are only for information. The atoms then move, by 4.4 amu^½ Å in mass-weighted distance, and give 0.66 eV to phonons, so the emission peaks at 0.14 eV. Of that relaxation, 0.19 eV is the correction for the cell's size, mostly for the ions' polarisation beyond it. The motion and its forces are only those within the cell. By the forces that set off that motion, the phonons' mean energy is 23 meV, and so the Huang–Rhys factor is 29. That makes the band 0.29 eV wide at half its height in the cold, and 0.45 eV at 300 K. The two states' parabolas cross 0.01 eV up, which is the classical barrier to capture without light. Any error in HSE06's gap passes into these energies.", "That near the valence-band top, and at so high a charge, (+3/+2) may not lie in the gap at all, given the error of the correction for the cell's size.", "At a charge of +2 and +3 it has moved so far that it is really an interstitial beside a vacancy. Only the nearest neighbours are listed, so longer bonds may be left out.", "The remaining notes are on the crystal's structure and ground state.", "At its size, the gap in r²SCAN+rVV10 is typically 20 to 40% too narrow, by our tests, and can be under half the real one."]}, "run_times": {"this_property": ["Our DFT code, r²SCAN single point, 2 runs (7 atoms): 6 s (75 k-points) and 11 s (243 k-points) on 4 vCPUs (AMD EPYC).", "Our DFT code, r²SCAN single point with band energies, 3 runs (7 atoms, 147 k-points): from 7 s (bands at 4 k-points) to 12 s (bands at 66 k-points) on 4 vCPUs (AMD EPYC), summing to 28 s.", "Our DFT code, HSE06 single point with band energies (7 atoms, 72 k-points, bands at 1 k-point): 32 s on 16 vCPUs (AMD EPYC).", "Our DFT code, r²SCAN DFPT Γ-point phonons, permittivity and Born charges with their ground state (7 atoms, 147 k-points, 1,176-point k-mesh for the density and further k-points of its own for the field's response): 52 s on 16 vCPUs (AMD EPYC).", "Our DFT code, r²SCAN DFPT Γ-point phonons with their ground state (7 atoms, 512 k-points): 44 s on 16 vCPUs (AMD EPYC).", "pydefect, finite-size charge corrections, 30 runs: 2 to 5 s each on 4 vCPUs (AMD EPYC), summing to 92 s.", "Its runs, timed or not, include those on the perfect crystal, and any on an element, but not those behind its hull of competing phases."]}}